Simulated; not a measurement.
{"material": "amorphous Hf₂Si₂O₅N₂", "defect": "Hf in place of Si", "method": "These results are calculated by density functional theory, in the hybrid HSE06 unless a key names another functional. The film is modelled by 6 periodic cells, with no surface, which were chosen from 12 for a low energy, a wide gap and few dangling bonds. First the learned potential PET-MAD-S 1.6 quenched them from the melt at about 70 K/ps, with springs to keep hot anions from pairing. r²SCAN then aged each by keeping whichever of over 100 local disturbances lowered it, and r²SCAN+rVV10 relaxed it to zero stress. Plain r²SCAN then relaxed its atoms once more. Each site is a random Si atom of a cell. The film only relaxes about the defect, and isn't melted or annealed with it, so an impurity that was there during growth may be bonded otherwise. Our plane-wave PAW DFT code relaxed each charge at fixed volume and spin, first in r²SCAN (500 eV) from distorted starts and from the neighbouring charges' structures, and then in HSE06 (450 eV) from the best of those, at Γ. Spin–orbit coupling and zero-point motion are left out. Charged cells have Kumagai and Oba's correction, and vertical levels that of Gake et al., both in our own code, with the film's dielectric constants from perturbation theory in r²SCAN, at Γ in one to three of its cells.", "known_error": "In our tests, mostly on vacancies, H and main-group guests in oxides and nitrides, a site's thermodynamic level in HSE06 moved by 0.05 eV in VASP at the same structures (root mean square), by 0.2 in a cell four times as large, and by 0.2 with 60% more starts, which moved a mean of six sites by 0.1. Most hardly moved, and a few by 1 eV or more. Those starts moved HSE06's vertical levels by 0.4 eV, and formation energies in both HSE06 and r²SCAN by 0.2, apart from two sites in Si₃N₄. Where we compared them, HSE06's gaps of such cells lay from about 1.5 eV under measured ones (SiO₂ and AlN) to about 1 over (Nb₂O₅), so whether a level near an edge is in a real film's gap isn't settled.", "check_against_measurements": "We found no measured level of an identified defect in an amorphous nitride. In HSE06, eleven vertical levels in amorphous oxides were 0.9 eV from measured absorption, photoemission and detrapping energies (root mean square), which misses our bar of 0.6, though an absorption also has the attraction that these leave out. The error in a change was 1.2 eV, against 2.1 for predicting none. HSE06's thermodynamic levels in two silicate glasses failed against redox potentials in melts: under 80% of pairs were in order, and changes were worse than predicting none. A melt compensates each charge and these cells don't, and the errors follow the defect's charge, by about 1 eV for each unit.", "definitions": "A level is the Fermi level at which two relaxed charges are equal in energy, whatever barrier lies between them. A vertical level keeps the atoms of its first charge, and has no attraction between electron and hole. Each method's edges are its own highest filled and lowest empty levels of the same cell with nothing added. They can be tail states, and they and the film's own traps can lie on the miscoordinated atoms that a fast quench leaves. U is the level at which a charge gains an electron less that at which it loses one. It is given only at sites where every carrier is on or beside the defect, and the spin on the Hf changes in both steps with no bond between anions made or broken, so its mean needn't be the difference of the mean levels. A carrier counts as spread if under about half of it lies in a sphere of 15 atoms' volume. So small a cell can't hold a shallow, hydrogen-like state. A state with no unpaired electron is spin-restricted. Each method has its own state of each charge, which is the lowest that it found, except that one with a spread carrier has to be 0.7 eV lower to count, and one with a carrier trapped elsewhere 0.5 eV. Charges that weren't tried can be lower, as the film itself can trap further carriers. A bond is any contact within 0.45 Å of the covalent radii's sum that no third atom bridges at over 80°. Formation energies have the Fermi level at the method's own valence edge, and exchange atoms with hcp Hf and Si. They leave out what the glass itself gained, where undoing the defect shows a gain. If the Hf held all the change, its formal valence would be the charge plus 4. An atom's spin or share is that in its Voronoi cell.", "charges_tried": ["+1", "0", "−1"], "site": "1 of 6", "place_angstrom": [2.78, 9.71, 6.39], "bonds_of_the_Si_that_was_there_in_r2scan": "O at 1.67, N at 1.68, N at 1.70, O at 1.71 Å", "the_host_cells_atoms_by_number_of_bonds_in_r2scan": {"Hf": {"5": 2, "6": 12, "7": 4, "8": 2}, "N": {"3": 13, "4": 7}, "O": {"2": 14, "3": 32, "4": 4}, "Si": {"4": 19, "5": 1}}, "structure_before_relaxing_made_from_the_r2scan_host": {"lattice_angstrom": [[10.863, -0.011, -0.057], [-0.015, 11.334, -0.1], [-0.055, -0.101, 10.907]], "positions_angstrom": {"Hf1": [5.56, 5.99, 1.09], "Hf2": [10.49, 3.2, 0.88], "Hf3": [9.52, 10.22, 4.13], "Hf4": [1.74, 9.05, 3.22], "Hf5": [0.62, 1.36, 3.34], "Hf6": [0.44, 8.53, 8.6], "Hf7": [5.23, 2.88, 7.37], "Hf8": [8.93, 10.75, 7.78], "Hf9": [5.59, 2.89, 0.11], "Hf10": [8.07, 7.49, 9.51], "Hf11": [2.62, 6.98, -0.05], "Hf12": [9.38, 11.02, 0.49], "Hf13": [0.85, 6.94, 5.87], "Hf14": [4.26, 0.03, 8.98], "Hf15": [10.67, 5.39, 9.51], "Hf16": [6.47, 11.1, 5.69], "Hf17": [3.27, 2.99, 2.27], "Hf18": [4.59, 8.29, 8.82], "Hf19": [2.56, 3.46, 9.36], "Hf20": [7.2, 9.18, 2.26], "N21": [7.0, 2.75, 9.11], "N22": [5.1, 4.14, 2.03], "N23": [2.23, 5.58, 9.17], "N24": [4.67, 9.85, 10.13], "N25": [9.68, 6.85, 2.06], "N26": [2.04, 5.26, 6.29], "N27": [10.22, 7.36, 10.27], "N28": [6.91, 11.38, 7.78], "N29": [9.02, 3.53, 5.25], "N30": [5.99, 0.71, 10.44], "N31": [1.25, 2.93, 7.61], "N32": [9.37, 4.76, 0.18], "N33": [6.93, 4.03, 6.92], "N34": [4.03, 9.88, 7.51], "N35": [10.29, 5.86, 4.64], "N36": [5.71, 10.43, 1.79], "N37": [9.92, 0.91, 4.51], "N38": [3.99, 7.01, 7.16], "N39": [10.77, 8.49, 4.27], "N40": [1.44, 8.73, 6.78], "O41": [5.97, 8.06, 5.44], "O42": [4.52, 6.98, 10.51], "O43": [7.49, 5.12, 2.25], "O44": [2.63, 1.54, 3.88], "O45": [8.59, 0.45, 9.8], "O46": [7.48, 9.78, 0.13], "O47": [3.98, 4.35, 7.9], "O48": [4.36, 6.35, 4.48], "O49": [6.58, 3.48, 4.19], "O50": [6.21, 7.43, 2.85], "O51": [7.31, 10.29, 3.91], "O52": [8.21, 5.63, 8.79], "O53": [10.8, 1.52, 9.41], "O54": [7.52, 6.92, 0.5], "O55": [7.28, 5.79, 4.95], "O56": [7.12, 2.6, 1.53], "O57": [4.32, 2.18, 9.01], "O58": [5.87, 4.69, 10.51], "O59": [2.36, 0.46, 9.53], "O60": [0.76, 3.68, 10.27], "O61": [2.21, 8.35, 9.6], "O62": [2.5, 11.21, 5.72], "O63": [3.27, 2.7, 5.91], "O64": [0.99, 5.91, 0.66], "O65": [4.84, 1.06, 6.47], "O66": [6.5, 8.06, 8.6], "O67": [8.31, 7.91, 4.08], "O68": [3.19, 10.23, 2.58], "O69": [10.83, 6.69, 7.71], "O70": [9.93, 1.3, 1.49], "O71": [3.46, 3.32, 0.24], "O72": [1.38, 2.49, 1.76], "O73": [0.21, 10.65, 8.16], "O74": [9.12, 9.87, 2.11], "O75": [4.37, 1.33, 1.89], "O76": [9.16, 8.94, 8.51], "O77": [7.44, 1.4, 5.53], "O78": [3.6, 6.52, 1.88], "O79": [3.47, 8.83, 5.09], "O80": [0.75, 3.29, 4.92], "O81": [4.76, 11.59, 4.2], "O82": [8.56, 10.22, 5.97], "O83": [10.22, 3.71, 2.81], "O84": [2.68, 4.52, 3.42], "O85": [9.56, 3.7, 8.35], "O86": [0.22, 10.55, 10.66], "O87": [1.2, 8.28, 1.44], "O88": [1.98, 7.05, 3.89], "O89": [0.59, 10.74, 3.11], "O90": [9.6, 1.49, 7.09], "Si91": [9.81, 7.2, 3.74], "Si92": [3.15, 6.04, 3.4], "Si93": [1.84, 3.57, 6.14], "Si94": [4.4, 7.53, 5.61], "Si95": [0.8, 0.15, 9.53], "Si96": [9.0, 1.84, 5.51], "Si97": [4.45, 11.24, 2.57], "Si98": [10.89, 7.21, 0.93], "Si99": [6.84, 7.2, 4.36], "Si100": [6.62, 3.7, 2.58], "Si101": [10.59, 2.44, 8.05], "Si102": [8.58, 5.79, 1.21], "Si103": [3.05, 5.69, 7.61], "Si104": [5.96, 10.59, 0.13], "Si105": [7.14, 1.05, 9.25], "Si106": [7.87, 4.06, 8.36], "Si107": [10.3, 4.21, 4.35], "Si108": [3.53, 1.07, 5.26], "Si109": [7.45, 4.24, 5.35], "Hf110": [2.78, 9.71, 6.39]}}, "gap_in_hse06_ev": 4.63, "gap_in_r2scan_ev": 3.72, "levels": [{"charges": "+1/0", "above_valence_edge_in_hse06_ev": 0.87, "below_conduction_edge_in_hse06_ev": 3.77, "above_valence_edge_in_r2scan_ev": 0.36, "notes_on_hse06": ["Here the spin changes on the atoms beside the Hf, and hardly on the Hf itself."]}, {"charges": "0/−1", "above_valence_edge_in_hse06_ev": 3.81, "below_conduction_edge_in_hse06_ev": 0.82, "above_valence_edge_in_r2scan_ev": 3.18}], "vertical_levels": [{"from_charge": "+1", "to_charge": "0", "above_valence_edge_in_hse06_ev": 1.9, "below_conduction_edge_in_hse06_ev": 2.73}, {"from_charge": "0", "to_charge": "+1", "above_valence_edge_in_hse06_ev": -0.08, "below_conduction_edge_in_hse06_ev": 4.71, "notes_on_hse06": ["Here it lies within the valence band."]}, {"from_charge": "−1", "to_charge": "0", "above_valence_edge_in_hse06_ev": 2.39, "below_conduction_edge_in_hse06_ev": 2.24}], "states_in_hse06": [{"charge": "+1", "unpaired_electrons": 1, "carriers": "on or beside the defect", "lowest_of_the_charges_tried_at_fermi_levels": "below 0.87 eV", "formation_energy_in_r2scan_ev": -0.92, "correction_included_in_hse06_ev": 0.39, "bonds_of_the_added_Hf": "O at 1.93, N at 2.00, N at 2.05, O at 2.12, O at 2.31, O at 2.84 Å", "atoms_with_most_spin": [{"atom": "N40", "spin": 0.75, "from_the_added_atom_angstrom": 2.0, "bonds": "Hf at 2.05, Hf at 2.07, Hf at 2.13 Å"}, {"atom": "N38", "spin": 0.11, "from_the_added_atom_angstrom": 3.0, "bonds": "Si at 1.71, Si at 1.73, Hf at 2.18 Å"}], "other_minima": [{"uncorrected_energy_over_this_in_hse06_ev": 0.27, "unpaired_electrons": 1}], "unpaired_electrons_tried_in_either_method": [1], "starts": {"HSE06": 4, "r²SCAN": 9}, "largest_force_ev_per_angstrom": 0.033, "relaxed_positions_of_atoms_that_moved_over_0.15_angstrom": {"Hf6": [0.29, 8.41, 8.74], "Hf12": [9.52, 10.86, 0.39], "Hf13": [0.72, 6.79, 5.87], "Hf14": [4.7, 0.03, 8.8], "Hf18": [4.76, 8.26, 8.76], "N24": [4.83, 9.85, 10.0], "N34": [4.63, 9.9, 7.24], "N38": [3.77, 7.2, 7.12], "N40": [1.31, 8.5, 6.87], "O44": [2.71, 1.68, 3.8], "O45": [8.73, 0.51, 9.8], "O52": [8.35, 5.54, 8.84], "O53": [11.13, 1.34, 9.22], "O59": [2.51, -0.15, 8.74], "O62": [2.43, 11.63, 5.7], "O63": [3.38, 2.88, 5.83], "O65": [4.89, 1.2, 6.41], "O66": [6.59, 7.82, 8.48], "O69": [10.73, 6.58, 7.77], "O70": [10.03, 1.15, 1.4], "O73": [0.17, 10.46, 7.85], "O76": [9.09, 9.0, 8.7], "O79": [3.31, 8.88, 4.97], "O86": [0.33, 10.38, 10.35], "Si94": [4.27, 7.64, 5.53], "Si95": [0.95, -0.1, 9.18], "Si105": [7.26, 1.12, 9.34], "Si108": [3.61, 1.27, 5.19], "Hf110": [2.71, 9.98, 6.68]}}, {"charge": "0", "unpaired_electrons": 0, "lowest_of_the_charges_tried_at_fermi_levels": "above 0.87 eV and below 3.81 eV", "formation_energy_in_r2scan_ev": -0.55, "bonds_of_the_added_Hf": "O at 1.95, N at 2.00, N at 2.03, O at 2.12, O at 2.38, O at 2.83 Å", "unpaired_electrons_tried_in_either_method": [0], "starts": {"HSE06": 2, "r²SCAN": 8}, "largest_force_ev_per_angstrom": 0.018, "relaxed_positions_of_atoms_that_moved_over_0.15_angstrom": {"Hf6": [0.34, 8.4, 8.66], "Hf12": [9.51, 10.89, 0.4], "Hf13": [0.69, 6.85, 5.91], "Hf14": [4.65, 0.01, 8.81], "Hf18": [4.8, 8.25, 8.74], "N24": [4.81, 9.84, 10.02], "N34": [4.58, 9.89, 7.27], "N40": [1.29, 8.46, 6.89], "O44": [2.69, 1.68, 3.82], "O53": [11.11, 1.4, 9.26], "O59": [2.49, -0.11, 8.79], "O62": [2.4, 11.61, 5.71], "O63": [3.36, 2.87, 5.85], "O66": [6.64, 7.91, 8.47], "O69": [10.65, 6.55, 7.77], "O70": [10.0, 1.18, 1.41], "O73": [0.15, 10.53, 7.92], "O76": [9.12, 9.0, 8.7], "O79": [3.31, 8.85, 5.0], "O83": [10.21, 3.56, 2.84], "O86": [0.35, 10.45, 10.43], "Si94": [4.3, 7.63, 5.55], "Si95": [0.94, -0.05, 9.24], "Si108": [3.58, 1.25, 5.21], "Hf110": [2.63, 9.94, 6.69]}}, {"charge": "−1", "unpaired_electrons": 1, "carriers": "on or beside the defect", "lowest_of_the_charges_tried_at_fermi_levels": "above 3.81 eV", "formation_energy_in_r2scan_ev": 2.63, "correction_included_in_hse06_ev": -0.13, "bonds_of_the_added_Hf": "O at 1.98, N at 1.98, O at 2.04, N at 2.08 Å", "atoms_with_most_spin": [{"atom": "Hf4", "spin": 0.33, "from_the_added_atom_angstrom": 3.2, "bonds": "O at 2.00, O at 2.10, O at 2.11, O at 2.16, N at 2.24, O at 2.34 Å"}, {"atom": "Hf110", "spin": 0.3}], "other_minima": [{"uncorrected_energy_over_this_in_hse06_ev": 0.31, "unpaired_electrons": 1}], "unpaired_electrons_tried_in_either_method": [1], "starts": {"HSE06": 2, "r²SCAN": 11}, "largest_force_ev_per_angstrom": 0.028, "relaxed_positions_of_atoms_that_moved_over_0.15_angstrom": {"Hf7": [5.25, 3.05, 7.42], "Hf13": [0.68, 6.88, 5.91], "Hf14": [4.39, 0.08, 8.91], "N34": [4.42, 10.0, 7.33], "N40": [1.26, 8.55, 6.86], "O47": [3.97, 4.49, 7.95], "O59": [2.43, 0.31, 9.4], "O62": [2.45, 11.82, 6.0], "O63": [3.37, 2.98, 5.85], "O65": [4.94, 1.32, 6.42], "O68": [3.1, 10.36, 2.58], "O69": [10.66, 6.6, 7.77], "O79": [3.55, 8.74, 4.88], "Si108": [3.57, 1.35, 5.28], "Hf110": [2.62, 9.88, 6.3]}}]}